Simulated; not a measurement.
{"formula": "KMg3Pd(AsO4)3", "space_group": "C2/c", "property": "refractive index and optical absorption", "method": {"name": "r²SCAN by independent particles, moved to HSE06's gap, without excitons, local fields, phonons or spin–orbit coupling", "program": "dft", "known_error": "In our tests on 54 crystals with direct gaps over 1.2 eV, it missed the refractive index measured below the gap by 3% on average, while Abbe numbers were about a quarter too high, and absorption near the edge was often only half the measured."}, "notes": ["If this gap lies between the filled and the empty d levels of Pd, excitations within that shell can absorb light far below it.", "The onsets share the error of HSE06's gap. We have no test on such crystals, and in our tests on nine compounds of Pd, Pt or Ir without moments, none an oxide, fluoride or chloride, HSE06 missed the measured gap by 0.3 eV on average, either way.", "Coordinates of k are in the reciprocal axes of the conventional cell.", "The remaining notes are on the crystal's structure and ground state.", "In our tests on compounds of Rh, Ir, Pd, Pt or Au with oxygen or a halogen, the gap in r²SCAN was typically 30 to 50% narrower than HSE06's, which may itself be too wide."], "caution": "Some of these results are doubtful; see the notes after them.", "structure": {"cell": {"a": 12.184, "b": 12.919, "c": 6.73, "beta": 112.71}, "sites": [["K", "4e", 0, 0.0121, 0.25], ["Mg", "4e", 0, 0.7457, 0.25], ["Mg", "8f", 0.2179, 0.1581, 0.6279], ["Pd", "4e", 0, 0.496, 0.25], ["As", "4e", 0, 0.2803, 0.25], ["As", "8f", 0.2375, 0.1156, 0.129], ["O", "8f", 0.0363, 0.2085, 0.4758], ["O", "8f", 0.1058, 0.3726, 0.2696], ["O", "8f", 0.1129, 0.3818, 0.8112], ["O", "8f", 0.1618, 0.1683, 0.8829], ["O", "8f", 0.1853, 0.004, 0.6256], ["O", "8f", 0.2157, 0.1882, 0.3195]], "relaxed_in": "r²SCAN", "starting_structure": "a calculated one from the Materials Cloud three-dimensional crystals database, as copied in the data set Massive Atomic Diversity"}, "values": {"refractive_index_at_long_wavelengths": 1.77, "electronic_permittivity": 3.12, "refractive_index_at_589_nm": 1.79, "refractive_index_at_589_nm_by_polarisation": {"at 6° from c": 1.74, "nearly perpendicular to the bc plane": 1.78, "along b": 1.85}, "birefringence_at_long_wavelengths": 0.107, "birefringence_at_589_nm": 0.119, "abbe_number": 41, "onset_of_direct_absorption_at_1_per_μm_eV": 3.92, "onset_above_band_gap_eV": 0.7, "onset_of_direct_absorption_at_10_per_μm_eV": 5.5, "direct_absorption_at_589_nm_per_μm": 0, "efficiency_of_an_ideal_solar_cell_0.5_μm_thick_by_direct_absorption_percent": 0.6}, "ground_state": {"method": "r²SCAN", "program": "dft", "energy_above_hull_meV_per_atom": 0, "magnetic_order": "none"}, "notes_on_the_results": {"notes": ["Every transition is moved up by 1.68 eV, which makes the least direct gap 3.25 eV, as in HSE06. The band gap in HSE06 is 3.22 eV, and without phonons nothing is absorbed between the two.", "The transition across r²SCAN's least direct gap, at the zone-boundary point k = (0.5, 0.5, 0), is weak: its Kane energy 2|p|²/m is 0.01 eV, as a mean over polarisations. No transition at that point up to 3.0 eV higher has a mean Kane energy of 1 eV.", "Direct absorption that is under 1 per μm, but can still matter in a thick piece, begins at the least direct gap of 3.25 eV.", "Some polarisation reaches 1 per μm at 3.25 eV, and each has done so by 3.93 eV. But they don't all reach it at once until 5.37 eV.", "Up to 10 eV, the mean ε₂, smoothed by 0.1 eV, has peaks of 0.12 at 4.0 eV, 2.1 at 6.7 eV, 2.5 at 7.6 eV and 2.1 at 8.7 eV.", "The shift exceeds the gap that it corrects, so the strength of the absorption near the edge is uncertain."]}, "run_times": {"this_property": ["HSE06 single point with band energies (40 atoms, 24 k-points, bands at 4 k-points): 60 s on 32 vCPUs (AMD EPYC).", "r²SCAN single point with independent-particle optics (40 atoms, 40 k-points, 20-point k-mesh for the optics, 294 bands, k·p interpolation between the k-points): 51 s on 16 vCPUs (AMD EPYC).", "r²SCAN single point with independent-particle optics (40 atoms, 40 k-points, 1 k-point for the optics, 65 empty bands): 23 s on 16 vCPUs (AMD EPYC).", "Together these used 52 vCPU-minutes."]}}